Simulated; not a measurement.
{"formula": "Nb3Ga2", "space_group": "P4/mbm", "property": "shifts of the vibrations at Γ with pressure", "method": {"name": "harmonic modes at Γ, from force constants by perturbation theory in r²SCAN, in cells with 2% less and more volume, with the shape and atoms relaxed", "program": "The DFT code, with our own scripts for the modes and their slopes", "known_error": "In our only test on a metal, Sb, the slope was nearly twice the measured one, while in 14 insulators without moments, half of 62 measured slopes, all under 10 cm⁻¹ per GPa, were met within 0.4."}, "notes": ["A Grüneisen parameter is −d ln ν/d ln V, and a slope is that times the frequency over the bulk modulus, both at zero pressure and 0 K.", "In our tests, two codes' Grüneisen parameters differed by up to 0.15 for lines above 170 cm⁻¹, and mostly by up to 0.4 for those from 90 to 150, and none under 90 was compared. For a line near 90 cm⁻¹ that pressure softens fast, they were −5.9 and −4.4.", "In our tests on 20 non-magnetic metals in r²SCAN, 1.5 times the k-points along each axis changed the highest line's Grüneisen parameter by 3% or less in 18, and by 10 and 14% in the other two.", "The k-points can move a metal's low modes far: in our tests a denser mesh raised one by half in one metal, and made a large imaginary one real in another."], "caution": "Some of these results are doubtful; see the notes after them.", "values": {"highest_mode_slope_cm-1_per_GPa": 3.0, "highest_mode_gruneisen_parameter": 1.71, "least_gruneisen_parameter_of_modes_from_50_cm-1": 1.2, "modes": [{"frequency_cm-1": 107, "symmetry": "B1g", "allowed_in": "Raman", "gruneisen_parameter": 2.0, "slope_cm-1_per_GPa": 1.2, "kinetic_energy_and_motion": "Nb 89%"}, {"frequency_cm-1": 119, "symmetry": "A1u", "allowed_in": "neither Raman nor infrared", "gruneisen_parameter": 1.5, "slope_cm-1_per_GPa": 1.0, "kinetic_energy_and_motion": "Nb 100%"}, {"frequency_cm-1": 135, "symmetry": "A2u", "allowed_in": "infrared", "gruneisen_parameter": 1.8, "slope_cm-1_per_GPa": 1.3, "kinetic_energy_and_motion": "Nb 85%"}, {"frequency_cm-1": 138, "symmetry": "A2g", "allowed_in": "neither Raman nor infrared", "gruneisen_parameter": 1.2, "slope_cm-1_per_GPa": 0.9, "kinetic_energy_and_motion": "Nb 69%, Ga 31%"}, {"frequency_cm-1": 140, "symmetry": "Eu", "allowed_in": "infrared", "gruneisen_parameter": 1.8, "slope_cm-1_per_GPa": 1.4, "kinetic_energy_and_motion": "Nb 66%, Ga 34%"}, {"frequency_cm-1": 155, "symmetry": "Eg", "allowed_in": "Raman", "gruneisen_parameter": 1.6, "slope_cm-1_per_GPa": 1.4, "kinetic_energy_and_motion": "Ga 59%, Nb 41%"}, {"frequency_cm-1": 156, "symmetry": "A1g", "allowed_in": "Raman", "gruneisen_parameter": 1.6, "slope_cm-1_per_GPa": 1.4, "kinetic_energy_and_motion": "Nb 74%, Ga 26%"}, {"frequency_cm-1": 165, "symmetry": "Eu", "allowed_in": "infrared", "gruneisen_parameter": 1.9, "slope_cm-1_per_GPa": 1.8, "kinetic_energy_and_motion": "Nb 73%, Ga 27%"}, {"frequency_cm-1": 203, "symmetry": "B1u", "allowed_in": "neither Raman nor infrared", "gruneisen_parameter": 1.53, "slope_cm-1_per_GPa": 1.8, "kinetic_energy_and_motion": "Ga 64%, Nb 36%"}, {"frequency_cm-1": 207, "symmetry": "B2g", "allowed_in": "Raman", "gruneisen_parameter": 1.87, "slope_cm-1_per_GPa": 2.2, "kinetic_energy_and_motion": "Nb 98%"}, {"frequency_cm-1": 210, "symmetry": "B1u", "allowed_in": "neither Raman nor infrared", "gruneisen_parameter": 1.88, "slope_cm-1_per_GPa": 2.2, "kinetic_energy_and_motion": "Nb 64%, Ga 36%"}, {"frequency_cm-1": 218, "symmetry": "B1g", "allowed_in": "Raman", "gruneisen_parameter": 1.61, "slope_cm-1_per_GPa": 2.0, "kinetic_energy_and_motion": "Ga 89%"}, {"frequency_cm-1": 218, "symmetry": "Eu", "allowed_in": "infrared", "gruneisen_parameter": 1.48, "slope_cm-1_per_GPa": 1.8, "kinetic_energy_and_motion": "Nb 98%"}, {"frequency_cm-1": 237, "symmetry": "A2g", "allowed_in": "neither Raman nor infrared", "gruneisen_parameter": 1.65, "slope_cm-1_per_GPa": 2.2, "kinetic_energy_and_motion": "Ga 69%, Nb 31%"}, {"frequency_cm-1": 239, "symmetry": "Eg", "allowed_in": "Raman", "gruneisen_parameter": 1.61, "slope_cm-1_per_GPa": 2.2, "kinetic_energy_and_motion": "Nb 59%, Ga 41%"}, {"frequency_cm-1": 261, "symmetry": "Eu", "allowed_in": "infrared", "gruneisen_parameter": 1.58, "slope_cm-1_per_GPa": 2.3, "kinetic_energy_and_motion": "Ga 51%, Nb 49%"}, {"frequency_cm-1": 267, "symmetry": "A2u", "allowed_in": "infrared", "gruneisen_parameter": 1.73, "slope_cm-1_per_GPa": 2.6, "kinetic_energy_and_motion": "Ga 52%, Nb 48%"}, {"frequency_cm-1": 274, "symmetry": "Eu", "allowed_in": "infrared", "gruneisen_parameter": 1.61, "slope_cm-1_per_GPa": 2.5, "kinetic_energy_and_motion": "Ga 53%, Nb 47%"}, {"frequency_cm-1": 291, "symmetry": "B2g", "allowed_in": "Raman", "gruneisen_parameter": 1.53, "slope_cm-1_per_GPa": 2.5, "kinetic_energy_and_motion": "Ga 98%"}, {"frequency_cm-1": 314, "symmetry": "A1g", "allowed_in": "Raman", "gruneisen_parameter": 1.71, "slope_cm-1_per_GPa": 3.0, "kinetic_energy_and_motion": "Ga 74%, Nb 26%"}], "bulk_modulus_GPa": 178, "percent_change_of_axes_for_1_percent_of_volume": {"a": 0.31, "c": 0.38}}, "structure": {"cell": {"a": 6.904, "c": 3.511}, "sites": [["Nb", "2a", 0, 0, 0], ["Nb", "4h", 0.1758, 0.6758, 0.5], ["Ga", "4g", 0.3746, 0.8746, 0]], "relaxed_in": "r²SCAN", "starting_structure": "a measured one from the Crystallography Open Database"}, "ground_state": {"method": "r²SCAN", "program": "dft", "energy_above_hull_meV_per_atom": 0, "magnetic_order": "none"}, "notes_on_the_results": {"notes": ["If it's really a metal, free electrons largely hide the infrared lines.", "A separate calculation of its harmonic spectrum, by frozen waves, found no imaginary mode at its own wavevectors."]}, "run_times": {"this_property": ["r²SCAN relaxation in a fixed cell, 5 runs (10 atoms, 504 k-points): from 7 s (1 step) to 14 s (3 steps) on 16 vCPUs, summing to 51 s.", "r²SCAN DFPT Γ-point phonons with their ground state, 3 runs (10 atoms, 504 k-points): 7.2 to 8.9 min each on 16 vCPUs (AMD EPYC), summing to 24 min.", "Together these used 6.7 vCPU-hours."]}}